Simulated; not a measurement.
{"formula": "SrNbF6", "space_group": "R-3m", "property": "orbital make-up of the electronic states", "method": {"name": "r²SCAN, with Löwdin's projections of the states", "program": "our DFT code", "known_error": "In our tests on 61 crystals, our DFT code and VASP agreed within 0.05 eV on a centre and 1 point on a share nine times in ten, but another choice of orbitals often changes a share by 10 to 60% of itself, and typically moves a centre by 0.1 eV, or by 0.3 for an early metal's d and 0.7 for a metal's p."}, "notes": ["Our DFT code projects the states on free atoms' orbitals, made orthogonal by Löwdin's method, and our own script averages over energy, so counts and shares are approximate.", "A shell's centre is the mean energy of the middle 80% of its filled states, over all its element's atoms, and its marks are the means around their 10% and 90% points. Its count includes its share of the bonds, so a formally empty shell has one too.", "What a shell has below the lowest energy that is counted, as in the 2s bands of N, O and F, is left out, so its count can be short.", "Energies are from the valence-band top, and states are counted down to −12 eV. A shell may have gaps between its marks, so its centre is a mean and needn't be a level. Weight in a distant band can pull a mark far out, and the centre too.", "The shares of the highest filled and the lowest empty state are means over any states that are degenerate with them. Those within 0.3 eV can differ, since a flatter band nearby can outweigh that state.", "The rest of the states lies in shells that aren't named, such as most elements' outer s, or in no orbital, as between the atoms. Most metals' empty p shells aren't projected on, so their neighbours' counts and shares take in part of that weight.", "The empty d shell of Sr is projected on for the shares, and not for the counts.", "The d shell of Sr is wide enough to take in part of the neighbours' states, so its weight in the filled states can be too high.", "The remaining notes are on the crystal's structure and ground state.", "r²SCAN can choose the wrong magnetic order, or give one to a crystal that really has none."], "caution": "The crystal's structure or ground state is in some doubt; see the notes after the results.", "structure": {"cell": {"a": 6.337, "c": 14.621}, "sites": [["Sr", "3a", 0, 0, 0], ["Nb", "3b", 0, 0, 0.5], ["F", "18h", 0.1524, 0.8476, 0.5728]], "relaxed_in": "r²SCAN", "starting_structure": "a calculated one from the Open Quantum Materials Database"}, "values": {"filled_shells": {"Nb 4d": {"electrons_per_atom": 2.5, "centre_eV": -5.78, "lower_mark_eV": -8.4, "upper_mark_eV": 0.0}, "F 2p": {"electrons_per_atom": 5.6, "centre_eV": -6.59, "lower_mark_eV": -8.0, "upper_mark_eV": -5.7}}, "shares_within_0.3_eV_of_the_valence_band_top_percent": {"Nb 4d": 75, "F 2p": 19, "Sr 4d": 2, "the rest": 5}, "shares_within_0.3_eV_of_the_conduction_band_bottom_percent": {"Nb 4d": 77, "F 2p": 17, "Sr 4d": 2, "the rest": 4}, "shares_of_the_highest_filled_state_percent": {"Nb 4d": 75, "F 2p": 20, "Sr 4d": 1, "the rest": 4}, "shares_of_the_lowest_empty_state_percent": {"Nb 4d": 76, "F 2p": 14, "Sr 4d": 7, "the rest": 3}, "other_spins_edge_below_the_valence_band_top_eV": 5.55, "other_spins_edge_above_the_conduction_band_bottom_eV": 0.45, "top_and_bottom_have_opposite_spins": false}, "ground_state": {"method": "r²SCAN", "program": "our DFT code", "energy_above_hull_meV_per_atom": 62, "magnetic_order": "ferromagnetic", "kind_of_order_is_decided_in_this_method": false}, "notes_on_the_results": {"notes": ["The remaining notes are on the crystal's structure and ground state.", "The crystal's relaxation began in space group Fm-3m with 8 atoms in the primitive cell, and didn't keep that symmetry.", "The magnetic order is undecided, since the lowest states are too close to rank with confidence.", "The gap depends on the order: in r²SCAN and on the same k-points, another state, with opposed spins and no net moment, has a gap that is 0.07 eV wider.", "Without a U, the gap in r²SCAN of a compound with moments on an open d shell can be several times too narrow."]}, "run_times": {"this_property": ["Our DFT code, r²SCAN single point with density of states, 2 runs (8 atoms, 6×6×6 k-mesh, 11×11×11 k-mesh for the density of states, spin-polarised): 31 to 35 s each on 16 vCPUs (Intel Xeon).", "Of these, the runs added for the analysis of the shells (methods run: r²SCAN) used 8.3 vCPU-minutes.", "Of these, the runs added for the analysis of the band edges (methods run: r²SCAN) used 9.3 vCPU-minutes.", "A calculation may also rest on runs that weren't added for it."]}}